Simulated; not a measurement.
{"property": "hyperfine couplings of a paramagnetic defect, as ESR and ENDOR would see them", "host": "wurtzite GaN", "formula": "GaN", "defect": "Zn on a site of Ga next to an interstitial F", "symbol": "Zn_Ga–F_i", "charge": -1, "spin_S": "1/2", "method": "Every coupling is calculated by DFT, and not measured, in the plane-wave PAW program VASP 6.6.1 (a patched build), with the tensors as in Szász, Hornos, Marsman and Gali (Phys. Rev. B 88, 075202). Each is under its method's name: the screened hybrid HSE06; DD-PBE0, an unscreened hybrid with a share of 1/ε∞ = 0.184 of exact exchange (with ε∞ from r²SCAN in our DFT code); the meta-GGA r²SCAN; or the GGA PBEsol. With less exact exchange a trapped carrier tends to spread further. The cell has 156 sites, on r²SCAN's lattice from our DFT code, with the Γ point alone, a cutoff of 405 eV and the PAW files F, Ga_d_GW, N and Zn_GW. The starting structure and the spin came from an earlier search over sites, shapes and spins, in r²SCAN and HSE06 in our DFT code. HSE06 relaxed it at that spin, aiming at forces under 0.05 eV/Å. Each method was then made self-consistent at that one structure and spin, from HSE06's orbitals. To show the one k-point's error, which is probably smaller in the hybrids, PBEsol was also run on a 2×2×2 Monkhorst–Pack mesh. The contact term includes VASP's perturbative term for the core's polarisation at F and N, which VASP finds with a GGA's potential in every method. It leaves out the frozen core's polarisation at Ga and Zn. The calculation is scalar-relativistic, with no spin–orbit coupling, and so has no g shift and no orbital term. It has no vibrations either. Nuclear spins, moments and abundances are from EasySpin's table, after Stone (IAEA INDC(NDS)-0658 and 0650). For Zn the quadrupole moment is from Stone's later table (INDC(NDS)-0833).", "lab_check": "For nuclei other than transition-metal guests' own, the method passed its check against 73 measured couplings of 45 centres: HSE06's median error in a coupling's size was 7%, with 65 within 30%. DD-PBE0's was 7%, r²SCAN's 10% and PBEsol's 19%. HSE06's median error in 16 measured quadrupole couplings' sizes was 8%, and 58 of 71 centres had the point group of their source's model. Signs weren't checked, and many of the measured values were read from abstracts or from others' tables. Another 8 measured centres have no finished calculation.", "known_error": "In tests in HSE06 on a few centres, the largest coupling of the atom with the most spin changed by up to 7% in a cell twice as large (5 centres, in SiC, AlN, Si₃N₄ and HfO₂), by up to 3% with a higher cutoff and finer grids (9 centres), and by under 1% when relaxed further (10). In the first two of those tests, weaker couplings changed by up to 11% and 6%. All of those were at the Γ point. For five more centres in smaller cells of InGaZnO₄, In₂O₃ and ZnO, three of them at a mean-value point, the higher cutoff and finer grids changed none by over 4%. In narrower gaps the spin reaches further, and the errors are larger: for Se⁺ in Si, in PBEsol, 512 sites on a mesh changed the nearest Si's coupling by about 20%, and a weaker one by over a factor of two. Each PAW file was tested on a few small radicals or free ions, against all-electron X2C in PySCF in the same functional, with the coupling's operator by our own code. Each isotope below has VASP's error in a for the worst test with s-like spin, and for the worst with pure p or d spin, whose a comes from polarisation alone, where there was such a test. Those errors are percentages of the all-electron HSE06 value, and a positive one lies on the side away from zero. With p or d spin, much of r²SCAN's and PBEsol's difference from HSE06 in a is this error in the core's treatment, so b and the atoms' spins compare the functionals more fairly. The field gradients weren't tested in that way. Quadrupole couplings of B, Zn, Ga, Ge and In may be somewhat off. Searching 61 defects again, with three times the random moves, found a lower state at 7 of their 183 stable charges (4%).", "definitions": "Couplings are for H = S·A·I, with the state's whole spin S, and include the sign of the isotope's magnetic moment. The isotropic part a is the contact term. The axial part b is half of the dipolar principal value of largest size, so an axial tensor has a + 2b along its axis and a − b across it. At g = 2, 28.0 MHz splits a line by 1 mT. Vzz is the electric field gradient's principal value of largest size, and η is |Vxx − Vyy|/|Vzz|. In the methods other than HSE06, b and Vzz are from the principal values whose axes lie nearest to HSE06's. An atom's spin is the net spin, in electrons, of all the space that is nearer to it than to any other atom, so a vacancy's is shared among its neighbours. The parts by angular momentum are those within its PAW sphere, which misses much of a diffuse orbital and can take in some of a neighbour's. Places are in Å from the defect's middle. They and the axes are in the Cartesian frame of the primitive cell below. A small v is a vacancy.", "notes": ["A list of an atom's neighbours stops at twelve, so more can lie within its range of lengths."], "structure_in_HSE06": {"in_words": "One Zn lies 0.42 Å from a 4-fold site of Ga, with 3 N at 1.95 to 2.02 Å and 1 F at 1.96 Å. One F lies between the sites, with 1 Zn at 1.96 Å, 6 N at 2.19 to 2.73 Å and 5 Ga at 2.20 to 2.79 Å. Those two atoms are 1.96 Å apart.", "atoms_as_element_x_y_z_spin": ["Zn 0.62 -0.36 -0.67 0.00", "F -0.62 0.36 0.67 0.07", "N 2.30 -1.33 -0.92 0.01", "N 0.68 1.63 -1.03 0.00", "N -1.07 -1.40 -1.03 0.00", "N 0.70 -0.40 2.24 0.81", "Ga -0.92 2.35 -0.23 0.00", "Ga -2.49 -0.37 -0.23 0.00", "N -2.64 -0.39 1.76 0.00", "N -0.98 2.48 1.76 0.00", "Ga -1.03 -1.28 2.40 -0.01", "Ga 0.60 1.53 2.40 -0.01"]}, "spin_on_all_atoms_by_element": {"HSE06": {"F": 0.07, "Ga": -0.01, "N": 0.94, "Zn": 0.0}, "DD-PBE0": {"F": 0.07, "Ga": -0.01, "N": 0.93, "Zn": 0.0}, "r²SCAN": {"F": 0.07, "Ga": -0.02, "N": 0.94, "Zn": 0.0}, "PBEsol": {"F": 0.09, "Ga": 0.01, "N": 0.91, "Zn": 0.01}, "PBEsol on the mesh": {"F": 0.09, "Ga": 0.01, "N": 0.91, "Zn": 0.01}}, "isotopes": {"¹⁹F": {"I": "1/2", "γ/2π_MHz/T": 40.078, "natural_abundance_percent": 100.0, "tests_on_radicals": {"with s-like spin": {"all_electron_a_in_HSE06_MHz": 999, "VASP's_error_percent": {"HSE06": -1, "r²SCAN": 7, "PBEsol": 0}}, "with pure p spin": {"all_electron_a_in_HSE06_MHz": 153, "VASP's_error_percent": {"HSE06": 32, "r²SCAN": 205, "PBEsol": 59}}, "VASP's_error_in_b_in_HSE06_percent": 1}}, "⁶⁷Zn": {"I": "5/2", "γ/2π_MHz/T": 2.669, "Q_barn": 0.122, "natural_abundance_percent": 4.1, "tests_on_radicals": {"with s-like spin": {"all_electron_a_in_HSE06_MHz": 577, "VASP's_error_percent": {"HSE06": -2, "r²SCAN": -1, "PBEsol": 0}}, "VASP's_error_in_b_in_HSE06_percent": 3}}, "¹⁴N": {"I": "1", "γ/2π_MHz/T": 3.078, "Q_barn": 0.02044, "natural_abundance_percent": 99.632, "tests_on_radicals": {"with s-like spin": {"all_electron_a_in_HSE06_MHz": 127, "VASP's_error_percent": {"HSE06": 2, "r²SCAN": 13, "PBEsol": 5}}, "with pure p spin": {"all_electron_a_in_HSE06_MHz": 26.2, "VASP's_error_percent": {"HSE06": 6, "r²SCAN": 67, "PBEsol": 22}}, "VASP's_error_in_b_in_HSE06_percent": 3}}, "⁶⁹Ga": {"I": "3/2", "γ/2π_MHz/T": 10.248, "Q_barn": 0.171, "natural_abundance_percent": 60.108, "tests_on_radicals": {"with s-like spin": {"all_electron_a_in_HSE06_MHz": 1783, "VASP's_error_percent": {"HSE06": -1, "r²SCAN": -3, "PBEsol": 0}}, "with pure p spin": {"all_electron_a_in_HSE06_MHz": -310, "VASP's_error_percent": {"HSE06": 22, "r²SCAN": 31, "PBEsol": 5}}, "VASP's_error_in_b_in_HSE06_percent": -2}}}, "about_the_shells": "No symmetry was imposed on the runs. The approximate point group has those of the crystal's operations that keep the nearby atoms within 0.07 Å (0.2 Å in a flexible network, if its bonds match), and the main spins and their couplings within 15%, in HSE06 or on a mesh if one was run. Spins and tensors are averaged over it, since the supercell and its k-point often have less symmetry than the defect. Where they split like nuclei by more than that, the group found is too low. A shell is the nuclei of one element that lie about as far from the defect's middle and whose principal values match within about 5% of the largest, by symmetry or by chance. Its values are their mean, and its place, neighbours and axis are those of one of them. Only the defect's own atoms, those with the most spin and the most strongly coupled are given, and none that lies nearly as close to the defect's image in the next cell. The values are for one frozen structure, whose spin can be gathered on fewer atoms than ESR finds. A real centre that hops or tunnels between like distortions shows their average, and one on another of the host's sites may differ.", "approximate_point_group": "Cs", "shells": [{"nucleus": "¹⁹F", "count": 1, "role": "the defect's own", "place_Å": "-0.62 0.36 0.67", "from_the_nearest_atom_with_the_most_spin_Å": 2.19, "neighbours": "1 Zn at 1.96 Å, 1 N at 2.19 Å and 2 Ga at 2.20 Å", "spin_on_each_atom": {"HSE06": 0.069, "DD-PBE0": 0.072, "r²SCAN": 0.073, "PBEsol": 0.086, "PBEsol on the mesh": 0.085}, "spin_in_its_sphere_in_HSE06": {"s": 0.003, "p": 0.063}, "isotropic_a_MHz": {"HSE06": 261, "DD-PBE0": 246, "r²SCAN": 269, "PBEsol": 192, "PBEsol on the mesh": 196}, "core's_part_of_a_in_HSE06_MHz": -93.1, "axial_b_MHz": {"HSE06": 139, "DD-PBE0": 145, "r²SCAN": 146, "PBEsol": 164, "PBEsol on the mesh": 162}, "principal_values_in_HSE06_MHz": [540, 123, 121], "axis_of_b_in_HSE06": "0.72 -0.41 0.56"}, {"nucleus": "⁶⁷Zn", "count": 1, "role": "the defect's own", "place_Å": "0.62 -0.36 -0.67", "from_the_nearest_atom_with_the_most_spin_Å": 2.91, "neighbours": "3 N at 1.95 to 2.02 Å and 1 F at 1.96 Å", "spin_on_each_atom": {"HSE06": 0.003, "DD-PBE0": 0.003, "r²SCAN": 0.003, "PBEsol": 0.005, "PBEsol on the mesh": 0.005}, "spin_in_its_sphere_in_HSE06": {"s": -0.001, "p": -0.001, "d": 0.002}, "isotropic_a_MHz": {"HSE06": -3.05, "DD-PBE0": -2.7, "r²SCAN": -2.79, "PBEsol": -0.3, "PBEsol on the mesh": -0.73}, "axial_b_MHz": {"HSE06": 0.3, "DD-PBE0": 0.31, "r²SCAN": 0.33, "PBEsol": 0.35, "PBEsol on the mesh": 0.35}, "principal_values_in_HSE06_MHz": [-3.64, -3.06, -2.46], "quadrupole_coupling_eQVzz/h_MHz": {"HSE06": 41.2, "DD-PBE0": 41.2, "r²SCAN": 40.9, "PBEsol": 40.3, "PBEsol on the mesh": 40.2}, "η_in_HSE06": 0.15}, {"nucleus": "¹⁴N", "count": 1, "role": "the one with the most spin in HSE06", "place_Å": "0.70 -0.40 2.24", "neighbours": "3 Ga at 1.89 to 1.94 Å", "spin_on_each_atom": {"HSE06": 0.808, "DD-PBE0": 0.79, "r²SCAN": 0.788, "PBEsol": 0.705, "PBEsol on the mesh": 0.71}, "spin_in_its_sphere_in_HSE06": {"s": 0.022, "p": 0.54}, "isotropic_a_MHz": {"HSE06": 32.7, "DD-PBE0": 30.0, "r²SCAN": 58.7, "PBEsol": 24.6, "PBEsol on the mesh": 24.5}, "core's_part_of_a_in_HSE06_MHz": -39.8, "axial_b_MHz": {"HSE06": 38.9, "DD-PBE0": 38.3, "r²SCAN": 38.6, "PBEsol": 33.9, "PBEsol on the mesh": 34.1}, "principal_values_in_HSE06_MHz": [111, -6.25, -6.07], "axis_of_b_in_HSE06": "0.18 -0.10 0.98", "quadrupole_coupling_eQVzz/h_MHz": {"HSE06": 4.05, "DD-PBE0": 3.93, "r²SCAN": 3.82, "PBEsol": 3.25, "PBEsol on the mesh": 3.28}, "η_in_HSE06": 0.02}, {"nucleus": "⁶⁹Ga", "count": 1, "place_Å": "2.33 -1.34 2.39", "from_the_nearest_atom_with_the_most_spin_Å": 1.89, "neighbours": "4 N at 1.89 to 1.96 Å", "spin_on_each_atom": {"HSE06": -0.003, "DD-PBE0": -0.002, "r²SCAN": -0.004, "PBEsol": 0.001, "PBEsol on the mesh": 0.001}, "spin_in_its_sphere_in_HSE06": {"s": -0.006, "p": -0.01, "d": 0.011}, "isotropic_a_MHz": {"HSE06": -103, "DD-PBE0": -97.8, "r²SCAN": -104, "PBEsol": -84.8, "PBEsol on the mesh": -85.4}, "axial_b_MHz": {"HSE06": 2.56, "DD-PBE0": 2.58, "r²SCAN": 2.01, "PBEsol": 2.21, "PBEsol on the mesh": 2.25}, "principal_values_in_HSE06_MHz": [-106, -105, -97.7], "axis_of_b_in_HSE06": "0.84 -0.48 -0.26", "quadrupole_coupling_eQVzz/h_MHz": {"HSE06": 18.9, "DD-PBE0": 18.8, "r²SCAN": 18.5, "PBEsol": 18.7, "PBEsol on the mesh": 18.7}, "η_in_HSE06": 0.37}, {"nucleus": "⁶⁹Ga", "count": 2, "place_Å": "0.60 1.53 2.40", "from_the_nearest_atom_with_the_most_spin_Å": 1.94, "neighbours": "4 N at 1.94 to 1.96 Å", "spin_on_each_atom": {"HSE06": -0.007, "DD-PBE0": -0.006, "r²SCAN": -0.008, "PBEsol": -0.005, "PBEsol on the mesh": -0.005}, "spin_in_its_sphere_in_HSE06": {"s": -0.004, "p": -0.01, "d": 0.004}, "isotropic_a_MHz": {"HSE06": -77.6, "DD-PBE0": -73.1, "r²SCAN": -77.7, "PBEsol": -67.7, "PBEsol on the mesh": -67.4}, "axial_b_MHz": {"HSE06": -1.9, "DD-PBE0": -1.7, "r²SCAN": -2.33, "PBEsol": -1.42, "PBEsol on the mesh": -1.42}, "principal_values_in_HSE06_MHz": [-81.4, -76.4, -75.0], "axis_of_b_in_HSE06": "0.07 1.00 -0.01", "quadrupole_coupling_eQVzz/h_MHz": {"HSE06": 18.9, "DD-PBE0": 18.6, "r²SCAN": 18.5, "PBEsol": 17.3, "PBEsol on the mesh": 17.3}, "η_in_HSE06": 0.66}, {"nucleus": "⁶⁹Ga", "count": 1, "place_Å": "0.62 -0.36 4.92", "from_the_nearest_atom_with_the_most_spin_Å": 2.68, "neighbours": "4 N at 1.95 to 1.96 Å", "spin_on_each_atom": {"HSE06": -0.001, "DD-PBE0": -0.001, "r²SCAN": -0.002, "PBEsol": 0.001, "PBEsol on the mesh": 0.001}, "spin_in_its_sphere_in_HSE06": {"s": -0.002, "p": -0.004, "d": 0.002}, "isotropic_a_MHz": {"HSE06": -27.5, "DD-PBE0": -24.8, "r²SCAN": -27.8, "PBEsol": -14.4, "PBEsol on the mesh": -15.2}, "axial_b_MHz": {"HSE06": 0.77, "DD-PBE0": 0.77, "r²SCAN": 0.67, "PBEsol": 0.94, "PBEsol on the mesh": 0.96}, "principal_values_in_HSE06_MHz": [-28.8, -27.8, -26.0], "axis_of_b_in_HSE06": "0.34 -0.20 0.92", "quadrupole_coupling_eQVzz/h_MHz": {"HSE06": 5.28, "DD-PBE0": 5.18, "r²SCAN": 5.27, "PBEsol": 4.79, "PBEsol on the mesh": 4.91}, "η_in_HSE06": 0.69}, {"nucleus": "¹⁴N", "count": 1, "place_Å": "2.25 -1.30 4.35", "from_the_nearest_atom_with_the_most_spin_Å": 2.76, "neighbours": "4 Ga at 1.94 to 1.96 Å", "spin_on_each_atom": {"HSE06": 0.072, "DD-PBE0": 0.075, "r²SCAN": 0.079, "PBEsol": 0.091, "PBEsol on the mesh": 0.089}, "spin_in_its_sphere_in_HSE06": {"s": 0.005, "p": 0.052}, "isotropic_a_MHz": {"HSE06": 13.2, "DD-PBE0": 12.9, "r²SCAN": 15.0, "PBEsol": 12.1, "PBEsol on the mesh": 12.1}, "core's_part_of_a_in_HSE06_MHz": -3.78, "axial_b_MHz": {"HSE06": 3.96, "DD-PBE0": 4.13, "r²SCAN": 4.33, "PBEsol": 4.76, "PBEsol on the mesh": 4.6}, "principal_values_in_HSE06_MHz": [21.2, 9.35, 9.23], "axis_of_b_in_HSE06": "0.53 -0.31 0.79", "quadrupole_coupling_eQVzz/h_MHz": {"HSE06": 0.21, "DD-PBE0": 0.2, "r²SCAN": 0.19, "PBEsol": 0.12, "PBEsol on the mesh": 0.12}, "η_in_HSE06": 0.21}, {"nucleus": "⁶⁹Ga", "count": 2, "place_Å": "2.22 -3.13 4.95", "from_the_nearest_atom_with_the_most_spin_Å": 4.14, "neighbours": "4 N at 1.94 to 1.95 Å", "spin_on_each_atom": {"HSE06": 0.002, "DD-PBE0": 0.003, "r²SCAN": 0.002, "PBEsol": 0.003, "PBEsol on the mesh": 0.004}, "spin_in_its_sphere_in_HSE06": {"p": 0.001, "d": 0.001}, "isotropic_a_MHz": {"HSE06": -3.41, "DD-PBE0": -3.02, "r²SCAN": -4.37, "PBEsol": -2.43, "PBEsol on the mesh": -1.28}, "axial_b_MHz": {"HSE06": 1.56, "DD-PBE0": 1.69, "r²SCAN": 1.76, "PBEsol": 2.17, "PBEsol on the mesh": 2.19}, "principal_values_in_HSE06_MHz": [-5.17, -4.76, -0.29], "axis_of_b_in_HSE06": "0.21 0.97 -0.11", "quadrupole_coupling_eQVzz/h_MHz": {"HSE06": 1.69, "DD-PBE0": 1.69, "r²SCAN": 1.72, "PBEsol": 1.78, "PBEsol on the mesh": 1.82}, "η_in_HSE06": 0.42}], "agreement_between_methods": {"about": "Each is against HSE06. The overlap is 1 − Σ|s − s′|/Σ(|s| + |s′|) over all atoms, and is 1 where their spins are the same. The counts and the mean are over the shells above that have a principal value of 5 MHz or more in HSE06, and the mean is of the changes' sizes, in the principal value whose axis lies nearest to that of HSE06's largest.", "DD-PBE0": {"overlap_of_the_atoms'_spins": 0.98, "shells_with_the_same_sign_of_a": "7 of 7", "same_strongest_shell": true, "mean_change_in_the_largest_principal_value_percent": 4}, "r²SCAN": {"overlap_of_the_atoms'_spins": 0.98, "shells_with_the_same_sign_of_a": "7 of 7", "same_strongest_shell": true, "mean_change_in_the_largest_principal_value_percent": 9}, "PBEsol": {"overlap_of_the_atoms'_spins": 0.9, "shells_with_the_same_sign_of_a": "7 of 7", "same_strongest_shell": true, "mean_change_in_the_largest_principal_value_percent": 14}}, "host_crystal": {"space_group": "P6_3mc", "primitive_cell_Å": ["3.1839 0.0000 0.0000", "-1.5920 2.7574 0.0000", "0.0000 0.0000 5.1846"], "supercell_matrix": [[3, -1, 1], [-2, -3, 2], [1, -2, -2]], "nearest_image_Å": 12.6}, "run_times": ["a rough start in PBEsol or PBEsol+U, an HSE06 relaxation, and the couplings in HSE06 and then in the three other methods, and in PBEsol on a mesh, in VASP (157 atoms): 10,993 s on 32 vCPUs (AMD EPYC)."]}